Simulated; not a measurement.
{"formula": "Hg3O2(SO4)", "space_group": "P3_1", "property": "band gap under pressure", "method": {"name": "r²SCAN, from cells of slightly less and more volume with the shape and atoms relaxed, at 0 K", "program": "dft", "known_error": "In our tests of r²SCAN on nine mostly stiff crystals without moments, the gap's dE/d ln V was on average 1.0 eV from the measured one and its dE/dP 7 meV per GPa, though a soft crystal's error per GPa can be many times that."}, "notes": ["The slopes leave out spin–orbit coupling, which can change them."], "caution": "Some of these results are doubtful; see the notes after them.", "structure": {"cell": {"a": 7.066, "c": 10.226}, "sites": [["Hg", "3a", 0, 0.2967, 0], ["Hg", "3a", 0.1908, 0.689, 0.3455], ["Hg", "3a", 0.5007, 0.3099, 0.9873], ["S", "3a", 0.0088, 0.7789, -0.0038], ["O", "3a", 0.0604, 0.266, 0.2558], ["O", "3a", 0.0762, 0.6746, 0.0982], ["O", "3a", 0.1149, 0.0124, 0.3921], ["O", "3a", 0.1509, 0.6703, 0.6203], ["O", "3a", 0.392, 0.2515, 0.2355], ["O", "3a", 0.4761, 0.3289, 0.7131]], "relaxed_in": "r²SCAN", "starting_structure": "a measured one from the Crystallography Open Database"}, "values": {"gap_slope_with_pressure_meV_per_GPa": null, "gap_slope_with_log_volume_eV": 0.97, "least_direct_gap_slope_with_log_volume_eV": 3.98, "hydrostatic_bulk_modulus_GPa": null}, "ground_state": {"method": "r²SCAN", "program": "dft", "energy_above_hull_meV_per_atom": 0, "band_gap_eV": 1.02, "band_gap_with_spin_orbit_eV": 0.98, "magnetic_order": "none"}, "notes_on_the_results": {"notes": ["With 2% less and more volume (steps of 0.02 in ln V), and the shape and atoms relaxed, the pressure changes by +0.98 and −0.76 GPa, which is a bulk modulus of 43.3 GPa. Each 1% of volume changes a by 0.07% and c by 0.86%. Since layers, chains and molecules are too easily squeezed without dispersion forces, that modulus can't be trusted, and nor can a slope per GPa, so neither counts as a result.", "The r²SCAN gap changes by −22 meV when squeezed and by +17 meV when stretched, so dE/d ln V is 0.97 eV and dE/dP is −22.5 meV per GPa.", "The least direct gap changes by −89 meV when squeezed and by +71 meV when stretched, so its dE/d ln V is 3.98 eV and its dE/dP is −92.0 meV per GPa.", "A slope of under 1 eV in the volume is within the method's error, so even its sign is unsure.", "The remaining notes are on the crystal's structure and ground state.", "At its size, the gap in r²SCAN is typically 20 to 40% too narrow, by our tests, and can be under half the real one."]}, "run_times": {"this_property": ["r²SCAN relaxation in a fixed cell, 5 runs (30 atoms, 81 k-points): from 16 s (1 step) to 37 s (6 steps) on 16 vCPUs, summing to 2.2 min.", "r²SCAN single point with band energies, 3 runs (30 atoms, 24 k-points, bands at 21 k-points): 8 to 16 s each on 16 vCPUs (AMD EPYC), summing to 33 s.", "Together these used 44 vCPU-minutes."]}}